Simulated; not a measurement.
{"formula": "Na2USnSe4", "space_group": "P2/m", "property": "magnetic ground state among collinear orders", "method": {"name": "r²SCAN+rVV10", "program": "dft", "known_error": "On compounds of Ce, Yb and the actinides in our tests, it told rightly whether a magnet has a net moment or is an antiferromagnet in 29 of 41, and gave moments to 30 of 43 that have no magnetic order. Its competing phases and elements may have used any of our builds. Put on one zero, their energies agreed within 0.13 meV per atom in nine of ten, but about one magnetic run in fifty ended in another state."}, "notes": ["The moments are spins alone, and a site's is that within a sphere whose radius is about 0.4 of its atom's shortest bond.", "A label such as Se1 counts that element's sites, in the structure's order.", "The values with spin–orbit coupling rest on a further run, with no atom moved and the spins started along c. All the others leave it out. A small change in an actinide's spin doesn't show that the coupling matters little.", "A partly filled 5f shell has several states in r²SCAN, and a calculation can end in one that is up to 0.1 eV per atom above the lowest, with another gap and another ranking of the magnetic orders.", "The moments on uranium are the spins alone, without the orbital moment, which opposes the spin and is usually as large or larger. The real moments on uranium, and their order, may be quite different, or they may vanish.", "r²SCAN puts the filled 5f levels of uranium too high and the empty ones too low, so the real gap may be much wider than r²SCAN's.", "With spin–orbit coupling a gap in r²SCAN+rVV10 is usually too narrow, so it needn't be nearer the real one than the gap without."], "caution": "Some of these results are doubtful; see the notes after them.", "structure": {"cell": {"a": 7.139, "b": 4.213, "c": 7.404, "beta": 109.33}, "sites": [["Na", "1a", 0, 0, 0], ["Na", "1f", 0, 0.5, 0.5], ["U", "1e", 0.5, 0.5, 0], ["Sn", "1g", 0.5, 0, 0.5], ["Se", "2m", 0.2659, 0, 0.7639], ["Se", "2n", 0.2662, 0.5, 0.2371]], "relaxed_in": "r²SCAN+rVV10", "starting_structure": "a calculated one from the Alexandria database"}, "values": {"magnetic_order": "antiferromagnetic", "kind_of_order_is_decided_in_this_method": true, "net_moment_μB_per_formula_unit": 0.0, "site_moments_μB": {"U": [2.02, -2.02], "Se1": [0.04, -0.04], "Se2": [0.05, -0.05]}, "with_spin_orbit": {"sizes_of_spin_moments_μB": {"U": 1.9}}, "without_it_on_the_same_k_points": {"sizes_of_spin_moments_μB": {"U": 2.02}}, "list_of_orders": [{"order": "the ground state's order (spins opposed in none of the U–U pairs at 4.21 Å, all at 7.14 Å and all at 7.40 Å)", "energy_meV_per_magnetic_atom": -40}, {"order": "spins opposed in none of the U–U pairs at 4.21 Å, none at 7.14 Å and all at 7.40 Å", "energy_meV_per_magnetic_atom": -39}, {"order": "spins opposed in all of the U–U pairs at 4.21 Å, none at 7.14 Å and all at 7.40 Å", "energy_meV_per_magnetic_atom": -30}, {"order": "spins opposed in all of the U–U pairs at 4.21 Å, all at 7.14 Å and all at 7.40 Å", "energy_meV_per_magnetic_atom": -30}, {"order": "parallel spins", "energy_meV_per_magnetic_atom": 0}]}, "ground_state": {"method": "r²SCAN+rVV10", "program": "dft", "energy_above_hull_meV_per_atom": 15}, "notes_on_the_results": {"notes": ["By their coarse meshes of k-points, the list's energies can be several meV off.", "Spins are parallel out to 4.21 Å, and opposed in all of the U–U pairs at 7.14 Å and in all at 7.40 Å. The spins form alternating (1 0 −1) layers, 5.9 Å apart.", "This is the lowest state found from nine collinear starts. The list's distances and energies, per U, are from rougher runs with fewer k-points, on the structure relaxed from parallel spins. With the full k-points, and relaxed only where that promised a gain, this state lies 1.8 meV per U below parallel spins. Relaxing this order promised next to no gain, so its structure is the one to which the parallel start relaxed. The list leaves out further states, from −29 up.", "The list's differences are far larger than the final runs', so its states probably have other fillings of the orbitals, and those differences aren't couplings of the spins."]}}